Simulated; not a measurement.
{"formula": "MgCoSi2O6", "space_group": "C2/c", "property": "orbital make-up of the electronic states", "method": {"name": "r²SCAN+U (U = 2.3 eV on Co), with Löwdin's projections of the states", "program": "our DFT code", "known_error": "In our tests on eleven compounds of Cr to Ni, VASP's U, which acts on other orbitals than our DFT code's, gave the d states 1 to 9 points more of the valence edge, in one made the lowest empty state another band's, and moved the d states' centre up by up to 0.4 eV and the anion's p down by up to 0.6 in the five where those were compared, while another choice of orbitals often changes a share by 10 to 60% of itself."}, "notes": ["Our DFT code projects the states on free atoms' orbitals, made orthogonal by Löwdin's method, and our own script averages over energy, so counts and shares are approximate.", "A shell's centre is the mean energy of the middle 80% of its filled states, over all its element's atoms, and its marks are the means around their 10% and 90% points. Its count includes its share of the bonds, so a formally empty shell has one too.", "What a shell has below the lowest energy that is counted, as in the 2s bands of N, O and F, is left out, so its count can be short.", "Energies are from the valence-band top, and states are counted down to −12 eV. A shell may have gaps between its marks, so its centre is a mean and needn't be a level. Weight in a distant band can pull a mark far out, and the centre too.", "The U lowers the filled states of the shell that it acts on and raises the empty ones, so these figures depend on its size.", "The shares of the highest filled and the lowest empty state are means over any states that are degenerate with them. Those within 0.3 eV can differ, since a flatter band nearby can outweigh that state.", "The rest of the states lies in shells that aren't named, such as most elements' outer s, or in no orbital, as between the atoms. Most metals' empty p shells aren't projected on, so their neighbours' counts and shares take in part of that weight.", "The remaining notes are on the crystal's structure and ground state.", "In our tests on oxides, the gap in r²SCAN with a U missed measured ones by 0.5 eV on average, and was about as often too wide as too narrow.", "r²SCAN+U can choose the wrong magnetic order, or give one to a crystal that really has none."], "caution": "The crystal's structure or ground state is in some doubt; see the notes after the results.", "structure": {"cell": {"a": 9.428, "b": 8.888, "c": 4.994, "beta": 102.04}, "sites": [["Mg", "4e", 0, 0.2693, 0.25], ["Co", "4e", 0, 0.9043, 0.25], ["Si", "8f", 0.2005, 0.4102, 0.7859], ["O", "8f", 0.1238, 0.0942, 0.1455], ["O", "8f", 0.1199, 0.2685, 0.6301], ["O", "8f", 0.1475, 0.4416, 1.0809]], "relaxed_in": "r²SCAN+U (U = 2.3 eV on Co)", "starting_structure": "a calculated one from the Materials Project"}, "values": {"filled_shells": {"Co 3d": {"electrons_per_atom": 7.2, "centre_eV": -2.41, "lower_mark_eV": -5.4, "upper_mark_eV": -0.3}, "Si 3p": {"electrons_per_atom": 0.9, "centre_eV": -5.7, "lower_mark_eV": -7.9, "upper_mark_eV": -2.8}, "O 2p": {"electrons_per_atom": 5.2, "centre_eV": -3.96, "lower_mark_eV": -7.1, "upper_mark_eV": -1.5}}, "shares_within_0.3_eV_of_the_valence_band_top_percent": {"Co 3d": 81, "O 2p": 18, "Si 3p": 1, "the rest": 1}, "shares_within_0.3_eV_of_the_conduction_band_bottom_percent": {"Co 3d": 96, "O 2p": 3, "the rest": 1}, "shares_of_the_highest_filled_state_percent": {"Co 3d": 80, "O 2p": 19, "Si 3p": 1, "the rest": 1}, "shares_of_the_lowest_empty_state_percent": {"Co 3d": 95, "O 2p": 3, "the rest": 2}}, "ground_state": {"method": "r²SCAN+U", "program": "our DFT code", "energy_above_hull_meV_per_atom": 20, "magnetic_order": "antiferromagnetic"}, "notes_on_the_results": {"notes": ["The remaining notes are on the crystal's structure and ground state.", "The crystal's relaxation moved far from the starting structure.", "The crystal lies 20 meV per atom above another structure of this formula, one from the Materials Project in space group Pbca.", "The electrons with a U may settle in several states, and this is the lowest that a search found in this cell."]}, "run_times": {"this_property": ["Our DFT code, r²SCAN+U single point with density of states (40 atoms, 45 k-points, 504-point k-mesh for the density of states, spin-polarised): 2.2 min on 16 vCPUs (AMD EPYC)."]}}